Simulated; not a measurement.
{"formula": "FeNi", "space_group": "Pmma", "property": "electric field gradients and quadrupole couplings", "method": {"name": "r²SCAN", "program": "our DFT code", "known_error": "In our tests on 74 crystals, none a known magnet or with a U, 83 quadrupole couplings lay typically 10% from the measured ones, but small ones can be far off, and in four salts with nearly degenerate d orbitals Fe's Mössbauer splittings were mostly 1.6 to 3 times too large."}, "notes": ["The gradients are for atoms at rest. Vzz is the tensor's principal value of largest size. A coupling is the size of eQVzz/h, for the isotope's tabulated quadrupole moment Q (Stone, IAEA, INDC(NDS)-0833, 2021).", "The gradient at Ni is less sure than the known error says. In our repeats of gradients over 0.3 × 10²¹ V/m² that passed our other checks, our DFT code's and VASP's sizes differed by over a quarter at 17 of 48 sites of Ni and 12 of 44 of Ir, against 4% of all others.", "The gradients are those of the magnetic state, whose order, uneven filling of the orbitals or slight distortion can give a site a gradient or an asymmetry that the structure's symmetry forbids. Where it makes a site's atoms differ, the largest is given. An NQR line leaves out the hyperfine field of that order, which would split it.", "The remaining notes are on the crystal's structure and ground state.", "r²SCAN puts the magnetic metals Cr, Fe and Co too low in energy beside many of their compounds, so one that has been made can seem unstable, most of all where that element is among its competing phases.", "r²SCAN can give a metal moments that are too large, or that the real one lacks, and can choose the wrong order."], "caution": "Some of these results are doubtful; see the notes after them.", "values": {"sites": {"Fe": {"Vzz_1e21_V_per_m2": -3.63, "asymmetry": 0.32}, "Ni": {"Vzz_1e21_V_per_m2": 0.8, "asymmetry": 0.3, "Vzz_axis": "along b (towards a neighbouring Ni)", "isotope": "61Ni", "quadrupole_coupling_size_MHz": 3.15, "highest_NQR_line_MHz": 1.6}}}, "structure": {"cell": {"a": 4.162, "b": 2.497, "c": 4.333}, "sites": [["Fe", "2e", 0.25, 0, 0.1881], ["Ni", "2f", 0.25, 0.5, 0.6799]], "relaxed_in": "r²SCAN", "starting_structure": "a calculated one from the Alexandria database"}, "ground_state": {"method": "r²SCAN", "program": "our DFT code", "energy_above_hull_meV_per_atom": 40, "magnetic_order": "ferromagnetic"}, "notes_on_the_results": {"notes": ["By Löwdin's projections, Ni's d orbitals hold 8.82 electrons, and dxy + dx²−y² − (dxz + dyz)/2 − dz² is +0.03, with z along the axis of Vzz. These counts move charge from anions to cations, so they compare only between sites with like neighbours, and to about 0.03 electron. A positive imbalance makes Vzz more positive, but uneven p orbitals, which aren't counted, often outweigh it.", "At Fe, a coarser mesh of k-points may change the gradient by up to a quarter, or by 0.04 × 10²¹ V/m² where it is small.", "The remaining notes are on the crystal's structure and ground state.", "The crystal lies 40 meV per atom above another structure of this formula, a measured one (COD 9010017) in space group P4/mmm."]}, "run_times": {"this_property": ["Our DFT code, r²SCAN single point with electric field gradients, 2 runs (4 atoms, spin-polarised): 61 s (8,372 k-points) and 2.7 min (21,888 k-points) on 16 vCPUs (AMD EPYC).", "Our DFT code, r²SCAN single point (4 atoms, 4,598 k-points, spin-polarised): 37 s on 16 vCPUs (AMD EPYC).", "Together these used 69 vCPU-minutes."]}}